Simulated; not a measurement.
{"formula": "GaGeAsSe", "space_group": "P3m1", "property": "Seebeck coefficient against doping and temperature", "of": {"carriers": "holes"}, "method": {"name": "Boltzmann equation at a constant relaxation time, on r²SCAN's bands with spin–orbit coupling and without rVV10", "program": "The DFT code and BoltzTraP2 26.3.1", "known_error": "In our tests on 18 doped crystals with gaps under 1 eV in r²SCAN, it missed 76 measured coefficients by 24 μV/K in the median, and nine in ten by under 100."}, "notes": ["BoltzTraP2 interpolated the bands from 458 k-points that symmetry leaves distinct, and misses further points near the edges by about 1 meV.", "Each mass is that of one parabolic band with as many holes and the same conductivity or Seebeck coefficient. Those are of the holes alone, and count the undoped crystal's own among them.", "The values without an axis are for grains of all orientations side by side.", "While one sign of carrier conducts, the coefficient depends on how the relaxation time changes with energy, and not on its length. The second set of values has scattering in proportion to the density of states, which in doped crystals missed measurements by more, nearly always falling short, and sometimes had the wrong sign.", "The highest power factor is sought among the dopings of 10¹⁷ to 10²¹ per cm³ that give the coefficient the carriers' own sign, and leave the Fermi level within 0.5 eV of the gap.", "Doping only moves the Fermi level in the static crystal's bands, which is crude at 10²¹ per cm³. Phonon drag and polarons are left out, and whether the crystal can be so doped or so heated isn't calculated."], "caution": "Some of these results are doubtful; see the notes after them.", "structure": {"cell": {"a": 3.777, "c": 7.911}, "sites": [["Ga", "1a", 0, 0, 0], ["Ge", "1a", 0, 0, 0.3064], ["As", "1b", "1/3", "2/3", 0.4479], ["Se", "1c", "2/3", "1/3", 0.857]], "relaxed_in": "r²SCAN+rVV10", "starting_structure": "a calculated one from the Alexandria database"}, "values": {"net_doping_per_cm3": [1e+18, 1e+19, 1e+20, 1e+21], "seebeck_coefficient_microvolt_per_K": {"300 K": [394, 206, 68, null], "600 K": [489, 295, 124, null], "900 K": [265, 344, 168, null]}, "seebeck_coefficient_with_scattering_by_density_of_states_microvolt_per_K": {"300 K": [343, 154, 39, null], "600 K": [433, 240, 81, null], "900 K": [380, 291, 117, null]}, "seebeck_coefficient_by_axis_microvolt_per_K": {"a": {"300 K": [408, 220, 80, null], "600 K": [507, 316, 142, null], "900 K": [-41, 357, 190, null]}, "c": {"300 K": [391, 203, 64, null], "600 K": [484, 290, 119, null], "900 K": [415, 341, 161, null]}}, "conductivity_over_relaxation_time_1e18_per_ohm_m_s": {"300 K": [0.099, 0.96, 8.2, null], "600 K": [0.088, 0.87, 7.8, null], "900 K": [0.13, 0.8, 7.3, null]}, "conductivity_over_relaxation_time_by_axis_1e18_per_ohm_m_s": {"a": {"300 K": [0.026, 0.26, 2.7, null], "600 K": [0.027, 0.27, 2.7, null], "900 K": [0.065, 0.28, 2.7, null]}, "c": {"300 K": [0.24, 2.4, 19, null], "600 K": [0.21, 2.1, 18, null], "900 K": [0.26, 1.8, 17, null]}}, "undoped_seebeck_coefficient_microvolt_per_K": {"600 K": -85, "900 K": -72}, "undoped_seebeck_coefficient_with_scattering_by_density_of_states_microvolt_per_K": {"600 K": 287, "900 K": 243}, "undoped_seebeck_coefficient_by_axis_microvolt_per_K": {"a": {"600 K": -552, "900 K": -406}, "c": {"600 K": 335, "900 K": 242}}, "undoped_conductivity_over_relaxation_time_1e18_per_ohm_m_s": {"600 K": 0.0048, "900 K": 0.11}, "undoped_conductivity_over_relaxation_time_by_axis_1e18_per_ohm_m_s": {"a": {"600 K": 0.0034, "900 K": 0.077}, "c": {"600 K": 0.0076, "900 K": 0.16}}, "undoped_carriers_of_each_sign_per_cm3": {"600 K": 2.6e+16, "900 K": 6.5e+17}, "fermi_level_below_the_valence_band_top_eV": {"300 K": [-0.06, 0.01, 0.14, null], "600 K": [-0.17, -0.05, 0.12, null], "900 K": [-0.29, -0.13, 0.09, null]}, "conductivity_mass_in_electron_masses": {"300 K": [0.28, 0.29, 0.34, null], "600 K": [0.32, 0.33, 0.36, null], "900 K": [0.35, 0.36, 0.38, null]}, "seebeck_mass_in_electron_masses": {"300 K": [0.46, 0.47, 0.5, null], "600 K": [0.49, 0.49, 0.51, null], "900 K": [0.5, 0.51, 0.52, null]}, "highest_power_factor_over_relaxation_time_1e10_W_per_m_K2_s": {"300 K": 4.7, "600 K": 12, "900 K": 21}, "doping_at_that_power_factor_per_cm3": {"300 K": 3e+19, "600 K": 8e+19, "900 K": 1e+20}, "seebeck_coefficient_at_that_power_factor_microvolt_per_K": {"300 K": 132, "600 K": 141, "900 K": 142}, "gap_of_these_bands_eV": 0.77}, "ground_state": {"method": "r²SCAN+rVV10", "program": "dft", "energy_above_hull_meV_per_atom": 29, "magnetic_order": "none"}, "notes_on_the_results": {"notes": ["The undoped crystal's own electrons and holes change the coefficient by 10 μV/K or more up to 10¹⁸ per cm³ at 900 K, and the second set's often at heavier doping and lower temperature too. Those values hang on the gap, and on giving electrons and holes the same relaxation time. r²SCAN usually makes a gap too narrow. HSE06 gives these bands a gap of 1.10 eV.", "The bands have a gap of 0.77 eV, against a gap of 0.80 eV without spin–orbit coupling.", "Within 0.3 eV of their top, the valence bands have maxima at a point near k = (0.02, 0.02, 0.5) (one valley, in one spin–orbit branch). Here k is in the reciprocal axes of the conventional cell. Valleys with a barrier of under 15 meV between them count as one. Where the coupling parts the spins, a valley that is named for a point may lie beside it.", "The undoped values hang on the gap, and the coefficient above all on the assumption that electrons and holes have the same relaxation time. At 600 and 900 K the two sets disagree even in its sign, so the bands alone don't settle it. At 600 K they hold only for a perfect crystal, since a real one's defects can outnumber so few carriers. At 300 K the gap is too wide for the sums to give them.", "A null Seebeck coefficient at one doping is where the Fermi level would lie over 0.5 eV beyond the gap, which wasn't calculated.", "The remaining notes are on the crystal's structure and ground state.", "At its size, the gap in r²SCAN+rVV10 is typically 20 to 40% too narrow, by our tests, and can be under half the real one."]}, "run_times": {"this_property": ["r²SCAN single point, 2 runs (4 atoms): 6 s (108 k-points) and 10 s (450 k-points) on 4 vCPUs (AMD EPYC).", "r²SCAN single point with band energies, 3 runs (4 atoms, 243 k-points): from 9 s (bands at 42 k-points) to 16 s (bands at 153 k-points) on 4 vCPUs (AMD EPYC), summing to 35 s.", "r²SCAN+SOC single point with band energies (4 atoms, 243 k-points, bands at 54 k-points): 28 s on 4 vCPUs (Intel Xeon).", "r²SCAN+SOC single point with band energies, 3 runs (4 atoms, 243 k-points): from 21 s (bands at 72 k-points) to 28 s (bands at 153 k-points) on 16 vCPUs (Intel Xeon), summing to 76 s.", "BoltzTraP2, band interpolation and Boltzmann transport (4 atoms, 12 bands, 458 irreducible k-points): 30 s on 4 vCPUs (Intel Xeon).", "BoltzTraP2, band interpolation and search for valleys (4 atoms, 12 bands, 458 irreducible k-points): 24 s on 4 vCPUs (Intel Xeon).", "Together these used 29 vCPU-minutes."]}}